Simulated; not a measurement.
{"formula": "Ag9ZnAl2", "space_group": "P4/mmm", "property": "optical response and colour of a metal", "method": {"name": "r²SCAN", "program": "dft", "known_error": "In our tests on 21 metals, its reflectance near 633 nm missed the measured one by 4 percentage points in the median, but by 19 to 28 in copper, TiN and AuAl₂, and in an earlier test by 38 in VN."}, "notes": ["The spectrum is that of independent particles, without local fields or spin–orbit coupling. The free electrons' damping isn't calculated, but taken as 0.1 eV. The transitions between bands are smeared by 0.1 eV, and their lifetimes, which would smooth peaks and dips, are left out.", "A reflectance is a flat surface's at normal incidence, and the colour is that of its mirror reflection in daylight. They and ε are means over polarisations. The film is free-standing and has that mean ε, and the sunlight is AM1.5G. The sphere is far smaller than the wavelength, and a value for a range is a mean over photon energy.", "r²SCAN puts the filled d bands of Ag too high, so any transitions from them begin too low, in a true metal by some tenths of an eV.", "The lowest plasmon is taken as the first energy at which ε₁ rises through zero with an ε₂ under 2, or under 5 if that zero is sharp."], "structure": {"cell": {"a": 4.049, "c": 12.152}, "sites": [["Ag", "1a", 0, 0, 0], ["Ag", "2e", 0, 0.5, 0.5], ["Ag", "2g", 0, 0, 0.3327], ["Ag", "4i", 0, 0.5, 0.1663], ["Zn", "1c", 0.5, 0.5, 0], ["Al", "2h", 0.5, 0.5, 0.333]], "relaxed_in": "r²SCAN", "starting_structure": "a calculated one from the Alexandria database"}, "values": {"unscreened_plasma_energy_of_free_electrons_eV": 7.71, "least_unscreened_plasma_energy_over_polarisations_eV": 7.32, "polarisation_of_plasmon_and_onset": "none, as they are those of the mean ε", "lowest_plasmon_eV": null, "interband_onset_eV": null, "reflectance_percent": {"450 nm": 61, "550 nm": 79, "633 nm": 77, "650 nm": 77}, "permittivity_at_633_nm": {"ε1": -15, "ε2": 11}, "interband_ε2": {"0.5 eV": 98, "0.75 eV": 28, "1 eV": 11, "1.25 eV": 5.9, "1.5 eV": 5.0, "2 eV": 9.6, "3 eV": 5.9, "5 eV": 3.9}, "plasmonic_quality_−ε1/ε2_at_633_nm": 1.5, "colour_CIELAB": {"L*": 91, "a*": -6, "b*": 11, "C*": 12}, "sunlight_absorbed_by_an_opaque_piece_percent": 17, "daylight_through_a_10_nm_film_percent": 37, "width_of_hyperbolic_range_eV": 0.0, "absorption_of_a_small_sphere_in_water_um2_per_um3": {"400 to 700 nm": 25, "700 to 1350 nm": 1.5}, "mean_interband_ε2_from_800_to_2500_nm": 22}, "ground_state": {"method": "r²SCAN", "program": "dft", "energy_above_hull_meV_per_atom": 44, "magnetic_order": "none"}, "notes_on_the_results": {"notes": ["The free electrons' plasma energy is 7.71 eV (7.9 across c and 7.3 along c). The mean ε₁ first rises through zero at 7.52 eV, but with an ε₂ of 2.5 that is too damped to count as a plasmon. With such a loss a zero counts only if its width is under a fifth of its energy, and this one's width is more than that energy. The mean ε has no plasmon up to 22 eV.", "Up to 8 eV, the mean ε₂ of the transitions between bands has local peaks of 9.8 at 2.0 eV and 6.0 at 3.1 eV. It is already over 1 at 0.3 eV, the lowest energy that is looked at, so no onset is given.", "The absorption of a small sphere of it in water has no strong, clear peak between 0.5 and 5 eV, but rises to 105 μm² per μm³ by 5 eV. The sphere's plasmon needs ε₁ near −3.5 and a small ε₂.", "From 7.44 eV to 7.60 eV, ε₁ is negative for one polarisation and positive for another, and that is the widest of several such stretches. But to count as hyperbolic it has to be larger in size than ε₂ in both, and no such range is 0.05 eV wide. Within that stretch it comes nearest at 7.49 eV, where ε is −0.05 + 2.5i across c and 0.05 + 2.4i along c."]}, "run_times": {"this_property": ["r²SCAN single point with independent-particle optics (12 atoms, 288 k-points, 158 bands, k·p interpolation between the k-points): 2.9 min on 4 vCPUs (Intel Xeon)."]}}